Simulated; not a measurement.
{"formula": "SrPd2GaAl", "space_group": "P4/nmm", "property": "surface energy and work function", "of": {"face": "(1 0 1)", "termination": "half a plane of Sr, with PdGa at 1.02 Å beneath it as cut"}, "method": {"name": "r²SCAN on a slab", "program": "dft", "known_error": "In our r²SCAN tests, work functions were 0.2 eV too low on average and up to 0.7 (37 faces of 16 crystals), and five elements' mean surface energies within 21% of measurement; compounds' are untested."}, "notes": ["The surface stress is rough: in our test on one face of a metal, it went from 0.8 to 1.9 N/m with the mesh and the thickness.", "The cut leaves half of one plane on each side, and a face that ends in a whole plane can have very different values.", "The slab is bare and stoichiometric. A learned potential (PET-OMat) chose its cut and starting positions, from which r²SCAN relaxed it. A reconstruction may have been missed, and no other thickness was tried."], "structure": {"origin_choice": 2, "cell": {"a": 4.505, "c": 9.855}, "sites": [["Sr", "2c", 0.25, 0.25, 0.2483], ["Pd", "2a", 0.75, 0.25, 0], ["Pd", "2c", 0.25, 0.25, 0.6267], ["Ga", "2b", 0.75, 0.25, 0.5], ["Al", "2c", 0.25, 0.25, 0.8835]], "relaxed_in": "r²SCAN", "starting_structure": "a calculated one from the Open Quantum Materials Database", "slab": {"atoms": 30, "thickness_A": 12.3, "surface_cell": {"a": 4.51, "b": 10.84, "gamma": 90.0}}}, "values": {"surface_energy_J_per_m2": 1.08, "work_function_eV": 2.85, "tensile_surface_stress_averaged_over_directions_N_per_m": 0.9, "outer_atoms_move_out_from_slab_middle_A": {"Sr": -0.18}}, "ground_state": {"method": "r²SCAN", "program": "dft", "energy_above_hull_meV_per_atom": 43, "magnetic_order": "none"}, "notes_on_the_results": {"notes": ["The cut breaks 12.3 Sr–Ga (3.35 Å), 12.3 Sr–Pd (3.33 to 3.42 Å), 8.2 Sr–Al (3.44 Å), 4.1 Pd–Al (2.53 Å) and 4.1 Pd–Ga (2.58 Å) bonds per nm², for the two new faces together.", "Another cut of this face gives 1.1 J/m², as the mean of its two sides."]}, "run_times": {"this_property": ["The learned potential PET-OMat, first guess at the structure, which DFT may not use (10 atoms): 6 s on 4 vCPUs (AMD EPYC).", "The learned potential PET-OMat, screening and relaxations of candidate slabs, 4 runs (at most 112 atoms): from 24 s (1 face) to 4.5 min (13 faces) on 16 vCPUs (AMD EPYC), summing to 6.6 min.", "r²SCAN relaxation in a fixed cell, 5 runs (cell with vacuum, 4 steps): from 31 s (20 atoms, 64 k-points) to 1.8 min (30 atoms, 32 k-points) on 16 vCPUs, summing to 6.2 min.", "r²SCAN single point, 9 runs: from 10 s (10 atoms, 1,080 k-points) to 1.9 min (30 atoms, 60 k-points, cell with vacuum) on 16 vCPUs, summing to 6.7 min.", "Together these used 5.2 vCPU-hours.", "These runs were for 5 cuts of its faces together."]}}